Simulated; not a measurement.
{"formula": "RbKPaBr6", "space_group": "P-31c", "property": "orbital make-up of the electronic states", "method": {"name": "r²SCAN+rVV10, with Löwdin's projections of the states", "program": "our DFT code", "known_error": "In our tests on 61 crystals, our DFT code and VASP agreed within 0.05 eV on a centre and 1 point on a share nine times in ten, but another choice of orbitals often changes a share by 10 to 60% of itself, and typically moves a centre by 0.1 eV, or by 0.3 for an early metal's d and 0.7 for a metal's p."}, "notes": ["Our DFT code projects the states on free atoms' orbitals, made orthogonal by Löwdin's method, and our own script averages over energy, so counts and shares are approximate.", "A shell's centre is the mean energy of the middle 80% of its filled states, over all its element's atoms, and its marks are the means around their 10% and 90% points. Its count includes its share of the bonds, so a formally empty shell has one too.", "Energies are from the valence-band top, and states are counted down to −12 eV, or −17 for Rb 4p, K 3p, Pa 6d and Br 4p. A shell may have gaps between its marks, so its centre is a mean and needn't be a level. Weight in a distant band can pull a mark far out, and the centre too.", "In reality the 5f states of Pa are much changed by spin–orbit coupling and by correlation, which are left out, so their figures are only a rough guide.", "The shares of the highest filled and the lowest empty state are means over any states that are degenerate with them. Those within 0.3 eV can differ, since a flatter band nearby can outweigh that state.", "The rest of the states lies in shells that aren't named, such as most elements' outer s, or in no orbital, as between the atoms. Most metals' empty p shells aren't projected on, so their neighbours' counts and shares take in part of that weight.", "The d shell of Pa is wide enough to take in part of the neighbours' states, so its weight in the filled states can be too high.", "These states are calculated without spin–orbit coupling, which would split Br 4p and Rb 4p.", "The remaining notes are on the crystal's structure and ground state.", "Few compounds of Pa have been made, so a missing competing phase is likelier than usual.", "A partly filled 5f shell has several states in r²SCAN, and a calculation can end in one that is up to 0.1 eV per atom above the lowest, with another gap and another ranking of the magnetic orders.", "r²SCAN puts the filled 5f levels of protactinium too high and the empty ones too low, so the real gap may be much wider than r²SCAN's, as it was by 1.5 to 2 eV in our tests of three dioxides.", "With spin–orbit coupling a gap in r²SCAN+rVV10 is usually too narrow, so it needn't be nearer the real one than the gap without.", "r²SCAN+rVV10 can choose the wrong magnetic order, or give one to a crystal that really has none."], "caution": "The crystal's structure or ground state is in some doubt; see the notes after the results.", "values": {"filled_shells": {"Rb 4p": {"electrons_per_atom": 6.0, "centre_eV": -11.25, "lower_mark_eV": -11.3, "upper_mark_eV": -11.2}, "K 3p": {"electrons_per_atom": 6.0, "centre_eV": -13.94, "lower_mark_eV": -14.0, "upper_mark_eV": -13.9}, "Pa 6d": {"electrons_per_atom": 2.2, "centre_eV": null, "lower_mark_eV": null, "upper_mark_eV": -3.6}, "Pa 5f": {"electrons_per_atom": 1.8, "centre_eV": -1.31, "lower_mark_eV": -3.2, "upper_mark_eV": 0.0}, "Br 4p": {"electrons_per_atom": 5.4, "centre_eV": -3.3, "lower_mark_eV": -4.3, "upper_mark_eV": -2.6}}, "shares_within_0.3_eV_of_the_valence_band_top_percent": {"Pa 5f": 100}, "shares_within_0.3_eV_of_the_conduction_band_bottom_percent": {"Pa 5f": 87, "Br 4p": 11, "the rest": 3}, "shares_of_the_highest_filled_state_percent": {"Pa 5f": 100}, "shares_of_the_lowest_empty_state_percent": {"Pa 5f": 87, "Br 4p": 9, "the rest": 4}, "other_spins_edge_below_the_valence_band_top_eV": 2.39, "other_spins_edge_above_the_conduction_band_bottom_eV": 0.4, "top_and_bottom_have_opposite_spins": false}, "structure": {"cell": {"a": 8.044, "c": 13.056}, "sites": [["Rb", "2b", 0, 0, 0], ["K", "2c", "1/3", "2/3", 0.25], ["Pa", "2d", "2/3", "1/3", 0.25], ["Br", "12i", 0.0424, 0.3867, 0.6266]], "relaxed_in": "r²SCAN+rVV10", "starting_structure": "a calculated one from the Alexandria database"}, "ground_state": {"method": "r²SCAN+rVV10", "program": "our DFT code", "energy_above_hull_meV_per_atom": 43, "magnetic_order": "ferromagnetic", "kind_of_order_is_decided_in_this_method": false}, "notes_on_the_results": {"notes": ["Part of Pa 6d lies far down, among the s bands, which pull its lower mark down to −15.6 eV, and can pull its centre too, which comes out at −5.61 eV, so neither is given as a value.", "The highest energy at which Rb 4p holds most of the states is −11.23 eV, and the next band begins 6.60 eV above that. The highest energy at which K 3p holds most of the states is −13.88 eV, and the next band begins 2.60 eV above that.", "The remaining notes are on the crystal's structure and ground state.", "The ground state's moments on protactinium are the spins alone, without the orbital moments that spin–orbit coupling brings. The real moments on protactinium, and their order, may be quite different, or they may vanish.", "The magnetic order is undecided, since the lowest states are too close to rank with confidence. The spins lie 8.0 Å or more apart and hardly couple, so they would be paramagnetic at all but the lowest temperatures."]}, "run_times": {"this_property": ["Our DFT code, r²SCAN+rVV10 single point with density of states (18 atoms, 48 k-points, 320-point k-mesh for the density of states, spin-polarised): 92 s on 16 vCPUs (Intel Xeon)."]}}